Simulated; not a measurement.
{"formula": "HgPuO2(TeO3)2", "space_group": "C2/m", "property": "relaxed structure and formation energy", "method": {"name": "r²SCAN+rVV10", "program": "dft", "known_error": "On compounds of Pa to Cm in our tests, with or without rVV10, it missed over 50 measured formation enthalpies by 0.07 to 0.08 eV per atom and 147 volumes by 2.2% on average."}, "notes": ["A learned potential took the relaxation's first steps, and DFT finished it. No distortion of lower symmetry was looked for, except any that an order of spins or orbitals brings, so the crystal may be unstable against one.", "The values with spin–orbit coupling rest on a further run, with no atom moved and the spins started along c. All the others leave it out. With Pa to Cm we haven't tested the coupling's effect on the formation energy against measurement, and it can differ much between functionals and between programs.", "The hull is built from a list of measured and predicted phases of these elements, in the same method. Most of those were relaxed by a learned potential and then loosely by DFT, which in a few left the potential's cell as it was.", "In our tests the cohesive energies of Th to Cm missed by up to 1 eV per atom.", "The density takes Pu's mass number as 244.", "A label such as O1 counts that element's sites, in the structure's order.", "Our list of phases has no other structure of this formula, so none was compared.", "A partly filled 5f shell has several states in r²SCAN, and a calculation can end in one that is up to 0.1 eV per atom above the lowest, with another gap and another ranking of the magnetic orders.", "The moments on plutonium are the spins alone, without the orbital moment, which opposes the spin and is usually as large or larger. The real moments on plutonium, and their order, may be quite different, or they may vanish.", "Plutonium has no stable isotope, so this crystal is radioactive.", "Its gap is called direct or indirect in the zone of the magnetic cell, which is twice as large as the crystal's primitive cell and folds its bands. r²SCAN puts the filled 5f levels of plutonium too high and the empty ones too low, so the real gap may be much wider than r²SCAN's, as it was by 1.5 to 2 eV in our tests of three dioxides.", "With spin–orbit coupling a gap in r²SCAN+rVV10 is usually too narrow, so it needn't be nearer the real one than the gap without.", "r²SCAN+rVV10 can choose the wrong magnetic order, or give one to a crystal that really has none."], "caution": "Some of these results are doubtful; see the notes after them.", "values": {"formation_energy_eV_per_atom": -1.57, "energy_above_hull_meV_per_atom": 66, "cohesive_energy_eV_per_atom": 4.26, "band_gap_eV": 1.63, "gap_is_direct": false, "least_direct_gap_eV": 1.69, "density_g_per_cm3": 7.33, "volume_Å3_per_atom": 15.64, "magnetic_order": "antiferromagnetic", "kind_of_order_is_decided_in_this_method": false, "net_moment_μB_per_formula_unit": 0.0, "formation_energy_with_spin_orbit_eV_per_atom": -1.587, "band_gap_with_spin_orbit_eV": 1.45, "dimensions_of_bonding": 2, "is_polar": false, "nearest_neighbours_Å": {"Pu–O": 1.76, "Te–O": 1.88, "Hg–O": 2.05}, "neighbours": {"Hg": "6 O (2 at 2.05 and 4 at 2.86 Å, the nearest two 180° apart) [4 more O at 3.25 Å]", "Pu": "6 O (2 at 1.76 and 4 at 2.25 Å, the nearest two 180° apart) [PuO₆ octahedron, uneven bonds]", "Te": "3 O (2 at 1.88 and 1 at 1.90 Å) [TeO₃ trigonal pyramid]", "O1": "1 Te at 1.90 Å and 1 Hg at 2.05 Å (Te–O–Hg 132°)", "O2": "1 Pu at 1.76 Å", "O3": "1 Te at 1.88 Å, 1 Pu at 2.25 Å and 1 Hg at 2.86 Å"}, "lowest_mixture_of_other_formulas": [{"formula": "HgTe3O8", "space_group": "C2/c", "share_of_atoms": 0.5, "formation_energy_eV_per_atom": -1.011, "structure_is_by_analogy": true}, {"formula": "PuO2", "space_group": "Fm-3m", "share_of_atoms": 0.25, "formation_energy_eV_per_atom": -3.627, "structure_is_from": "the Materials Project"}, {"formula": "HgTeO4", "space_group": "P2_1/c", "share_of_atoms": 0.25, "formation_energy_eV_per_atom": -0.894, "structure_is_by_analogy": true}], "energy_above_that_mixture_meV_per_atom": 66}, "structure": {"cell": {"a": 12.564, "b": 5.912, "c": 5.436, "beta": 111.64}, "sites": [["Hg", "2a", 0, 0, 0], ["Pu", "2d", 0, 0.5, 0.5], ["Te", "4i", 0.2141, 0, 0.7028], ["O", "4i", 0.1612, 0, 0.9875], ["O", "4i", 0.4361, 0, 0.152], ["O", "8j", 0.1233, 0.2284, 0.4848]], "relaxed_in": "r²SCAN+rVV10", "before_relaxation": {"source": "a calculated one from the Alexandria database", "space_group": "C2/m", "cell": {"a": 12.781, "b": 6.025, "c": 5.692, "beta": 111.98}, "sites": [["Hg", "2a", 0, 0, 0], ["Pu", "2d", 0, 0.5, 0.5], ["Te", "4i", 0.2092, 0, 0.7011], ["O", "4i", 0.1591, 0, 0.9787], ["O", "4i", 0.4371, 0, 0.1598], ["O", "8j", 0.121, 0.229, 0.487]]}}, "notes_on_the_results": {"notes": ["The lowest orders that were compared lie within 1 meV per magnetic atom of each other, so in this method the crystal would order only below about 10 K, if at all, unless other pairs of spins couple more strongly.", "Through its 6 O, Hg shares edges with 2 Te, and corners with 4 Pu and 2 Te. Through its 6 O, Pu shares corners with 4 Hg and 4 Te. Through its 3 O, Te shares an edge with 1 Hg, and corners with 1 Hg and 2 Pu.", "The strongest bonds, judged by their lengths, form layers, and the shortest contact between those is Te–O at 2.95 Å.", "The formation energy is relative to solid Hg, distorted δ-Pu (not its usual form, antiferromagnetic in r²SCAN+rVV10, unlike the real metal), trigonal Te and O₂ molecules.", "The magnetic order is undecided, since the lowest states are too close to rank with confidence.", "The gap depends on the order: in r²SCAN+rVV10 and on the same k-points, another state, with a net moment of 2.0 μB per formula unit, has a gap that is 0.07 eV narrower."]}, "run_times": {"relaxation_and_ground_state": ["The learned potential PET-OMat, first guess at the structure, which DFT may not use (12 atoms): 8 s on 4 vCPUs (AMD EPYC).", "r²SCAN+rVV10 single point, 6 runs: from 16 s (12 atoms, 32 k-points, light settings) to 87 s (12 atoms, 48 k-points, spin-polarised) on 4 vCPUs, summing to 3.7 min.", "r²SCAN+rVV10 single point, 10 runs (spin-polarised): from 11 s to 52 s (both of those: 24 atoms, 24 k-points, light settings) on 16 vCPUs, summing to 4.9 min.", "r²SCAN+rVV10 relaxation, 4 runs (spin-polarised): from 37 s (12 atoms, 240 k-points, 2 steps) to 1.7 min (24 atoms, 120 k-points, 2 steps) on 16 vCPUs, summing to 4.7 min.", "r²SCAN+rVV10 single point with band energies, 3 runs (24 atoms, spin-polarised): from 20 s (24 k-points, bands at 10 k-points) to 53 s (120 k-points, bands at 77 k-points) on 16 vCPUs (AMD EPYC), summing to 1.9 min.", "r²SCAN+rVV10+SOC single point with band energies, 2 runs (24 atoms, 24 k-points): 4.2 min (bands at 10 k-points) and 17 min (with a search for the band edges over many further k-points) on 16 vCPUs.", "Together these used 8.9 vCPU-hours."]}}